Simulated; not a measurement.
{"formula": "AgMnSe2", "space_group": "P-3m1", "property": "magnetic ground state among collinear orders", "method": {"name": "r²SCAN", "program": "dft", "known_error": "On metals of V to Ni other than oxides and halides in our tests, it told rightly whether a magnet has a net moment or is an antiferromagnet in 82 of 96, made strong magnets' net moments 14% too large on average, and gave moments to 13 of 22 that have no magnetic order. Its competing phases and elements may have used any of our builds. Put on one zero, their energies agreed within 0.13 meV per atom in nine of ten, but about one magnetic run in fifty ended in another state."}, "notes": ["The moments are spins alone, and a site's is that within a sphere whose radius is about 0.4 of its atom's shortest bond.", "The polarisation is averaged over about 0.1 eV.", "Without a U, r²SCAN can turn an insulating sulfide or selenide with moments into a metal, as r²SCAN did GaV₄S₈ in our tests, though most such metals had no gap in HSE06 either.", "r²SCAN can give a metal moments that are too large, or that the real one lacks, and can choose the wrong order."], "caution": "Some of these results are doubtful; see the notes after them.", "structure": {"cell": {"a": 3.82, "c": 6.427}, "sites": [["Ag", "1a", 0, 0, 0], ["Mn", "1b", 0, 0, 0.5], ["Se", "2d", "1/3", "2/3", 0.2766]], "relaxed_in": "r²SCAN", "starting_structure": "a calculated one from the Alexandria database"}, "values": {"magnetic_order": "ferromagnetic", "kind_of_order_is_decided_in_this_method": true, "net_moment_μB_per_formula_unit": 4.0, "magnetisation_T": 0.57, "site_moments_μB": {"Ag": -0.04, "Mn": 4.07, "Se": -0.11}, "spin_polarisation_at_fermi_level_percent": 100, "whole_band_gap_of_the_insulating_spin_eV": 1.29, "list_of_orders": [{"order": "parallel spins", "energy_meV_per_magnetic_atom": 0}, {"order": "spins opposed in 2/3 of the Mn–Mn pairs at 3.82 Å, all at 6.43 Å and 2/3 at 6.61 Å", "energy_meV_per_magnetic_atom": 67}, {"order": "spins opposed in none of the Mn–Mn pairs at 3.82 Å, all at 6.43 Å and none at 6.61 Å", "energy_meV_per_magnetic_atom": 72}, {"order": "spins opposed in 2/3 of the Mn–Mn pairs at 3.82 Å, none at 6.43 Å and 2/3 at 6.61 Å", "energy_meV_per_magnetic_atom": 77}]}, "ground_state": {"method": "r²SCAN", "program": "dft", "energy_above_hull_meV_per_atom": 26}, "notes_on_the_results": {"notes": ["By their coarse meshes of k-points, the list's energies can be several meV off.", "This is the lowest state found from seven collinear starts. The list's distances and energies, per Mn, are from rougher runs with fewer k-points, on the structure relaxed from parallel spins. With the two compared states relaxed and with the full k-points, the best other state lies 56 meV per Mn higher. The list leaves out further states, from +93 up.", "The Mn ions lie on a symmetry axis and, by a rough count from the net moment, may have their d level partly filled, and no run started from a Jahn–Teller distortion that alternates from ion to ion. So r²SCAN could have missed a gap that needs such a distortion, or an order of the orbitals or charges.", "It is a half-metal, with its gap in the minority spin."]}}